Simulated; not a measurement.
{"material": "amorphous SiO₂/largely crystalline HfO₂ with an oxide layer of 75% Mg and 25% Zr", "family": "dipole layers between amorphous silica and largely crystalline hafnia", "design": {"dopant": "Zr", "codopant": "Mg", "share": 75}, "added_cations_1e14_per_cm2": {"Mg": 5.44, "Zr": 1.81}, "method": "Learned potentials made this structure. NEP89 quenched the two films, and PET-MAD relaxed them, and then, with every mass set to 25 u, melted the middle of the stack at 5000 K, held it at 3200 K for 4.5 ps, cooled it to 1400 K in 9 ps and then to 100 K, and relaxed it. r²SCAN at 500 eV (PAW, Γ point, dipole correction) then relaxed it for up to 12 steps, towards 0.12 eV/Å. Atoms tagged 0 stayed where the potentials put them, and those tagged 2 moved as one body. The undoped stacks' and crystalline oxides' values were calculated beforehand in the DFT code, with the same PAW files. A threshold shift is the vacuum step of a blank, which is the same stack with a layer of HfO₂, less this stack's.", "check_against_measurements": "This method missed its check: for six elements, differences between mean shifts were 0.32 V off, where 0.25 was allowed and predicting no change gives 0.44. That supports a large change's direction, and not its size. The other quantities are unchecked. No measured shift was compared for Zr.", "limits": "There is no silicon channel, gate metal or fixed charge, and the layer was put at the interface by hand. The potentials have no explicit long-range electrostatics. PET-MAD's energies favour large dipoles more than r²SCAN's do, so it probably exaggerates differences between layers. The slab's free faces can set its gap. The melt's height is fixed by an assumed volume for each oxide, which the added thickness mostly repeats.", "note": "This is one small glass. Its step scatters from glass to glass by 0.6 to 1.2 V, depending on the layer, so only the mean of many is a prediction. A state's shares are as the DFT code divides it among the atoms, and another division would give other shares.", "zero_of_the_shifts": "The blank only adds HfO₂ to HfO₂, which should shift nothing, yet its vacuum step lies 0.26 ± 0.05 V from that of the stack with no layer, for an unknown cause. So the zero of these shifts is unsure by about that much, and those from the blank were mostly more negative than the measured ones. This layer's mean shift is negative from the blank and positive from the stack with no layer, so the calculation doesn't show which way it moves a threshold.", "threshold_shift_of_all_cells_V": {"mean": -0.155, "standard_error": 0.074, "cells": 128, "mean_from_the_stack_with_no_layer": 0.11}, "r2SCAN": {"vacuum_step_hafnia_less_silica_eV": -2.483, "slab_gap_eV": 3.007, "highest_filled_state_shares": {"Si": 0.03, "O": 0.95, "Hf": 0.0, "Mg": 0.02, "Zr": 0.0}, "lowest_empty_state_shares": {"Si": 0.0, "O": 0.38, "Hf": 0.62, "Mg": 0.0, "Zr": 0.0}, "threshold_shift_V": 0.883, "largest_force_left_eV_per_angstrom": 0.107, "dopants": {"Mg": {"effective_coordination_number": 3.95, "oxygen_bond_angstrom": 1.988, "share_of_its_oxygens_on_Si": 0.8, "share_of_its_oxygens_on_Hf": 0.3}, "Zr": {"effective_coordination_number": 6.08, "oxygen_bond_angstrom": 2.128, "share_of_its_oxygens_on_Si": 0.58, "share_of_its_oxygens_on_Hf": 0.58}}, "Si_O_Si_bridges": 38, "oxygens_on_one_Si": 20, "O_O_bonds": 0}, "structure_from_the_learned_potentials": {"cell_angstrom": [10.5, 10.5, 28.0], "elements": "Si Si Si Si O Si O O O O O O O O Si O Si O O O O Si Si O Si O Si Si O Si O Si O O Si O O Si Si O Si O O O Si O Si O O O O O O O O Si O O O Si O O O O O O Si O O O Si O O O O Hf Hf Hf O O Hf O Hf O Hf O O Hf O O Hf Hf O O Hf Hf O O Hf Hf O O O O Hf O O Hf O Hf O O Hf O O O O O O O Hf O O O O Hf Hf O O O O O Hf Hf O O O O O O O O Hf Hf O O Mg Zr O O Zr Mg O O O Mg O Mg Mg O O Mg", "tags": "101101010100101010011001100100000010100100011100110111110010110101011110122222222111122111122121111111221112212121212212111211212211122212122222111111111111111111", "positions_angstrom": [[6.049, 8.641, 13.227], [0.029, 0.477, 6.074], [3.792, 10.171, 14.406], [3.002, 2.855, 11.537], [0.359, 4.674, 5.434], [8.514, 2.301, 11.028], [9.82, 3.483, 7.456], [7.467, 0.969, 11.227], [0.684, 6.24, 7.644], [6.948, 8.949, 11.868], [0.181, 1.954, 5.422], [3.672, 9.9, 7.726], [0.126, 7.508, 9.913], [10.15, 7.222, 5.445], [4.86, 3.768, 9.334], [7.643, 7.976, 5.523], [10.398, 6.097, 9.07], [6.54, 6.491, 7.321], [8.519, 3.264, 5.154], [4.768, 9.726, 13.12], [9.572, 7.589, 14.233], [5.299, 6.483, 8.333], [2.772, 0.63, 7.124], [4.24, 2.016, 12.145], [8.128, 9.951, 11.338], [7.267, 3.893, 7.376], [9.726, 9.904, 8.594], [2.209, 5.134, 15.619], [4.418, 3.445, 7.825], [9.18, 8.419, 5.95], [9.658, 9.838, 5.274], [4.358, 3.107, 6.255], [4.987, 6.878, 5.243], [2.139, 1.494, 8.352], [1.166, 5.311, 11.677], [1.559, 10.446, 6.282], [5.348, 7.185, 13.419], [0.732, 6.16, 6.014], [6.57, 6.749, 5.733], [5.182, 7.994, 8.96], [3.713, 6.039, 5.905], [9.44, 8.628, 7.569], [3.912, 6.239, 7.509], [3.471, 3.651, 10.206], [4.049, 9.156, 9.116], [2.167, 6.558, 11.749], [8.556, 4.02, 8.331], [9.779, 0.637, 7.518], [2.529, 0.295, 13.636], [0.56, 5.024, 10.142], [2.232, 6.563, 5.512], [9.281, 9.918, 12.51], [5.387, 5.335, 9.453], [8.743, 5.05, 14.642], [8.558, 3.066, 9.619], [9.985, 6.023, 14.151], [7.074, 5.351, 5.083], [8.817, 5.601, 8.654], [8.168, 3.211, 12.283], [9.993, 3.36, 5.845], [4.332, 2.926, 18.616], [4.481, 10.236, 10.252], [3.708, 4.437, 5.557], [0.638, 9.932, 9.362], [3.584, 1.677, 6.166], [2.066, 4.013, 12.255], [7.146, 3.866, 5.751], [1.956, 1.576, 11.329], [2.71, 8.361, 9.628], [8.612, 9.755, 9.789], [1.266, 8.64, 10.265], [5.812, 2.971, 5.521], [0.267, 10.459, 14.871], [0.77, 6.723, 22.864], [7.773, 6.723, 22.857], [4.273, 0.104, 21.387], [6.022, 2.768, 22.487], [7.772, 0.106, 21.388], [6.022, 4.239, 21.095], [9.525, 6.768, 20.902], [9.522, 2.768, 22.494], [6.94, 3.275, 15.471], [5.988, 1.9, 18.856], [7.751, 2.927, 18.349], [8.962, 9.445, 14.647], [6.024, 6.767, 20.902], [9.523, 4.239, 21.103], [0.653, 2.057, 15.793], [2.71, 8.782, 17.966], [0.422, 8.056, 18.476], [7.937, 4.485, 16.818], [7.773, 5.354, 21.384], [7.768, 3.916, 22.914], [7.829, 7.991, 18.947], [0.773, 5.356, 21.39], [4.191, 9.939, 17.183], [2.458, 5.864, 17.05], [7.88, 0.408, 19.249], [9.599, 1.97, 18.81], [0.788, 9.771, 17.576], [2.002, 3.521, 15.807], [9.968, 1.562, 11.102], [2.519, 1.519, 20.905], [2.521, 9.492, 21.103], [7.499, 9.549, 17.81], [4.27, 0.396, 19.158], [0.759, 5.669, 19.33], [0.77, 0.106, 21.39], [6.024, 1.516, 20.904], [6.114, 6.704, 18.696], [2.519, 6.77, 20.906], [0.853, 2.875, 18.723], [4.272, 5.355, 21.386], [3.526, 5.568, 14.723], [4.274, 6.721, 22.86], [0.072, 2.303, 13.864], [9.522, 9.49, 21.098], [4.273, 3.914, 22.913], [6.157, 0.625, 17.287], [6.023, 9.488, 21.098], [2.599, 1.919, 18.838], [5.65, 8.533, 17.653], [7.695, 5.469, 19.218], [0.772, 1.474, 22.865], [9.57, 3.151, 16.243], [9.516, 6.673, 18.795], [2.522, 2.768, 22.49], [9.06, 9.165, 16.681], [7.771, 9.165, 22.915], [0.769, 9.166, 22.915], [0.789, 0.274, 19.301], [3.629, 8.921, 15.431], [2.338, 6.845, 18.706], [2.521, 8.018, 22.491], [4.273, 9.163, 22.914], [0.773, 3.916, 22.917], [10.051, 0.9, 17.236], [7.773, 1.473, 22.864], [6.297, 5.828, 16.856], [4.272, 1.472, 22.859], [2.522, 4.241, 21.101], [9.522, 1.519, 20.908], [6.023, 8.017, 22.487], [9.521, 8.017, 22.488], [6.927, 8.957, 14.545], [0.877, 5.78, 14.959], [5.163, 6.466, 15.341], [8.571, 2.966, 14.214], [9.308, 5.844, 17.088], [8.068, 0.966, 14.598], [0.59, 0.572, 12.783], [5.543, 1.297, 10.847], [5.965, 2.788, 9.855], [4.25, 6.109, 19.196], [4.536, 0.706, 15.4], [0.895, 1.556, 9.678], [2.288, 0.794, 17.121], [3.613, 6.335, 12.927], [3.286, 0.053, 11.76], [1.456, 9.411, 11.682], [10.352, 5.518, 12.624], [6.341, 1.405, 15.422]]}, "structure_after_r2SCAN": {"cell_angstrom": [10.5, 10.5, 28.0], "elements": "Si Si Si Si O Si O O O O O O O O Si O Si O O O O Si Si O Si O Si Si O Si O Si O O Si O O Si Si O Si O O O Si O Si O O O O O O O O Si O O O Si O O O O O O Si O O O Si O O O O Hf Hf Hf O O Hf O Hf O Hf O O Hf O O Hf Hf O O Hf Hf O O Hf Hf O O O O Hf O O Hf O Hf O O Hf O O O O O O O Hf O O O O Hf Hf O O O O O Hf Hf O O O O O O O O Hf Hf O O Mg Zr O O Zr Mg O O O Mg O Mg Mg O O Mg", "tags": "101101010100101010011001100100000010100100011100110111110010110101011110122222222111122111122121111111221112212121212212111211212211122212122222111111111111111111", "positions_angstrom": [[5.956, 8.633, 13.006], [0.029, 0.477, 6.074], [3.767, 10.113, 14.237], [2.948, 2.884, 11.521], [0.359, 4.674, 5.434], [8.445, 2.279, 10.991], [9.82, 3.483, 7.456], [7.393, 0.959, 11.169], [0.684, 6.24, 7.644], [6.888, 8.92, 11.686], [0.181, 1.954, 5.422], [3.672, 9.9, 7.726], [0.077, 7.492, 9.896], [10.15, 7.222, 5.445], [4.846, 3.782, 9.33], [7.643, 7.976, 5.523], [10.384, 6.087, 9.046], [6.54, 6.491, 7.321], [8.519, 3.264, 5.154], [4.734, 9.784, 12.938], [9.402, 7.597, 14.036], [5.299, 6.483, 8.333], [2.772, 0.63, 7.124], [4.168, 2.03, 12.144], [8.064, 9.952, 11.253], [7.267, 3.893, 7.376], [9.726, 9.904, 8.594], [2.124, 5.355, 15.456], [4.418, 3.445, 7.825], [9.18, 8.419, 5.95], [9.658, 9.838, 5.274], [4.358, 3.107, 6.255], [4.987, 6.878, 5.243], [2.139, 1.494, 8.352], [1.101, 5.325, 11.608], [1.559, 10.446, 6.282], [5.213, 7.217, 13.151], [0.732, 6.16, 6.014], [6.57, 6.749, 5.733], [5.166, 7.991, 8.969], [3.713, 6.039, 5.905], [9.44, 8.628, 7.569], [3.912, 6.239, 7.509], [3.453, 3.684, 10.206], [4.023, 9.144, 9.105], [2.056, 6.605, 11.654], [8.556, 4.02, 8.331], [9.779, 0.637, 7.518], [2.443, 0.193, 13.562], [0.549, 4.981, 10.08], [2.232, 6.563, 5.512], [9.177, 9.927, 12.454], [5.376, 5.344, 9.464], [8.623, 5.091, 14.514], [8.549, 3.047, 9.596], [9.862, 6.058, 14.0], [7.074, 5.351, 5.083], [8.817, 5.601, 8.654], [8.061, 3.2, 12.23], [9.993, 3.36, 5.845], [4.1, 3.198, 18.361], [4.428, 10.247, 10.223], [3.708, 4.437, 5.557], [0.632, 9.919, 9.353], [3.584, 1.677, 6.166], [2.066, 4.092, 12.241], [7.146, 3.866, 5.751], [1.872, 1.639, 11.316], [2.683, 8.36, 9.63], [8.584, 9.769, 9.737], [1.228, 8.606, 10.258], [5.812, 2.971, 5.521], [0.138, 10.369, 14.787], [0.618, 7.105, 22.616], [7.621, 7.104, 22.609], [4.12, 0.486, 21.139], [5.87, 3.15, 22.239], [7.62, 0.488, 21.14], [5.87, 4.621, 20.846], [9.372, 7.149, 20.654], [9.369, 3.15, 22.246], [6.788, 3.415, 15.26], [5.771, 2.236, 18.602], [7.437, 3.328, 18.102], [8.801, 9.416, 14.519], [5.871, 7.148, 20.653], [9.371, 4.621, 20.855], [0.578, 2.364, 15.835], [2.579, 9.034, 17.687], [0.316, 8.334, 18.274], [7.677, 4.824, 16.488], [7.621, 5.736, 21.136], [7.616, 4.298, 22.666], [7.68, 8.351, 18.795], [0.62, 5.738, 21.142], [4.081, 10.181, 17.033], [2.392, 6.188, 16.822], [7.723, 0.812, 19.014], [9.28, 2.358, 18.432], [0.633, 10.012, 17.315], [1.944, 3.757, 15.747], [9.898, 1.547, 11.113], [2.367, 1.901, 20.656], [2.369, 9.874, 20.855], [7.392, 9.878, 17.626], [4.095, 0.68, 18.921], [0.585, 5.968, 19.073], [0.618, 0.488, 21.142], [5.872, 1.898, 20.656], [5.965, 7.031, 18.472], [2.366, 7.152, 20.658], [0.658, 3.078, 18.287], [4.12, 5.736, 21.138], [3.4, 5.718, 14.523], [4.122, 7.103, 22.612], [-0.011, 2.338, 13.923], [9.369, 9.872, 20.85], [4.121, 4.296, 22.664], [5.993, 0.916, 17.084], [5.871, 9.87, 20.849], [2.376, 2.147, 18.593], [5.547, 8.86, 17.517], [7.542, 5.835, 19.012], [0.619, 1.855, 22.617], [9.376, 3.326, 16.31], [9.341, 7.004, 18.528], [2.37, 3.15, 22.242], [8.882, 9.221, 16.537], [7.618, 9.546, 22.667], [0.617, 9.548, 22.667], [0.814, 0.53, 19.05], [3.788, 8.854, 15.27], [2.178, 7.14, 18.48], [2.369, 8.4, 22.243], [4.121, 9.545, 22.666], [0.62, 4.298, 22.669], [9.763, 1.026, 17.093], [7.62, 1.855, 22.616], [6.083, 6.17, 16.616], [4.119, 1.854, 22.611], [2.37, 4.622, 20.853], [9.369, 1.901, 20.66], [5.87, 8.398, 22.239], [9.369, 8.399, 22.24], [6.794, 8.934, 14.357], [0.729, 5.887, 14.844], [4.777, 6.984, 15.196], [8.468, 2.964, 14.134], [9.094, 6.129, 16.852], [7.895, 1.021, 14.528], [0.507, 0.533, 12.792], [5.468, 1.298, 10.828], [5.942, 2.814, 9.892], [4.109, 6.419, 18.989], [4.378, 0.746, 15.219], [0.83, 1.597, 9.632], [2.094, 1.051, 16.829], [3.605, 6.199, 12.659], [3.168, 0.078, 11.658], [1.353, 9.418, 11.66], [10.252, 5.488, 12.512], [6.118, 1.59, 15.192]]}, "run_times": ["melt and quench of 2 cells with the learned potential PET-MAD, 64 runs (162 atoms): 2,016 to 4,498 s each on 4 vCPUs (AMD EPYC, Intel Xeon).", "r²SCAN relaxation, 128 runs (162 atoms): 100 to 1,011 s each on 16 vCPUs (AMD EPYC, Intel Xeon).", "HSE06 single point, 4 runs (162 atoms): 415 to 846 s each on 16 vCPUs (AMD EPYC, Intel Xeon)."]}